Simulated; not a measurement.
{"formula": "NaFePO4", "space_group": "Pnma", "property": "altermagnetism and spin splitting", "method": {"name": "r²SCAN+U (U = 2.5 eV on Fe)", "program": "dft", "known_error": "Its classing of a given order agreed with a second analysis for all 137 antiferromagnets in our tests, so it is as sure as the calculated order and structure."}, "notes": ["In the calculated order, spins are opposed in all of the Fe–Fe pairs at 4.04 Å and in none at 4.97 Å. The real crystal's pattern can be another.", "The remaining notes are on the crystal's structure and ground state.", "A real form can lie above another if it is made at high pressure or temperature. DFT can also misrank two forms, as r²SCAN puts rutile above anatase, and hcp Co above bcc.", "In our tests on oxides, the gap in r²SCAN with a U missed measured ones by 0.5 eV on average, and was about as often too wide as too narrow.", "r²SCAN+U can choose the wrong magnetic order, or give one to a crystal that really has none."], "caution": "The crystal's structure or ground state is in some doubt; see the notes after the results.", "structure": {"cell": {"a": 10.4, "b": 6.209, "c": 4.966}, "sites": [["Na", "4a", 0, 0, 0], ["Fe", "4c", 0.2143, 0.25, 0.4819], ["P", "4c", 0.3928, 0.25, 0.94], ["O", "4c", 0.0322, 0.25, 0.6647], ["O", "4c", 0.3889, 0.25, 0.2475], ["O", "8d", 0.1777, 0.5531, 0.3129]], "relaxed_in": "r²SCAN+U (U = 2.5 eV on Fe)", "starting_structure": "a measured one from the Crystallography Open Database"}, "values": {"is_altermagnet": false, "largest_spin_moment_within_a_sphere_μB": 3.48, "best_other_order_less_best_altermagnet_meV_per_magnetic_atom": -2.2}, "ground_state": {"method": "r²SCAN+U", "program": "dft", "energy_above_hull_meV_per_atom": 7, "magnetic_order": "antiferromagnetic"}, "notes_on_the_results": {"notes": ["It isn't an altermagnet, since an inversion takes one spin's atoms to the other's, which makes the two spins' bands the same at every k-point. Of the orders that were searched, the best altermagnet lies 2.2 meV per Fe higher. That compares the best order of each sort on the structure and k-points of the search's rougher runs, and so leaves out what each gains by relaxing.", "The remaining notes are on the crystal's structure and ground state.", "The crystal lies 7 meV per atom above another structure of this formula, a measured one (COD 4001804) in space group Pnma too but with its atoms arranged differently."]}}